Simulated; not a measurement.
{"formula": "BeH2", "space_group": "Ibam", "property": "dielectric response", "method": {"name": "r²SCAN perturbation theory, at 0 K", "program": "our DFT code", "known_error": "In our tests against measurements, in r²SCAN, electronic permittivities of main-group and closed-shell compounds were typically 4% too high (65 crystals), and static ones under 20 were 4% off (85, mostly measured at room temperature)."}, "notes": ["The indices and the reflectance, at normal incidence, hold well below the gap and above the vibrations, and the polarisability is by Clausius and Mossotti's relation. A single permittivity is a mean over directions, and the single index and the reflectance follow from the mean electronic permittivity. The principal indices are listed lowest first, and the birefringence is their spread.", "Tensors have x along a and y in the plane of a and b, and a Born tensor is that of the atom at its site's listed position, with a row for each direction of the field. An element's sites are numbered in the structure's order.", "The listed frequencies are harmonic, at Γ and transverse, with each degenerate set given once. Stability away from Γ wasn't calculated.", "The remaining notes are on the crystal's structure and ground state.", "The gap in r²SCAN is typically 20 to 30% too narrow, by our tests."], "caution": "The crystal's structure or ground state is in some doubt; see the notes after the results.", "structure": {"cell": {"a": 4.102, "b": 8.953, "c": 7.635}, "sites": [["Be", "4a", 0, 0, 0.25], ["Be", "8j", 0.1225, 0.1681, 0], ["H", "8j", 0.2228, 0.8109, 0], ["H", "16k", 0.2252, 0.0883, 0.1518]], "relaxed_in": "r²SCAN", "starting_structure": "a measured one from the Crystallography Open Database"}, "values": {"static_permittivity": 4.43, "electronic_permittivity": 3.13, "ionic_permittivity": 1.3, "refractive_index": 1.77, "principal_refractive_indices": [1.749, 1.767, 1.79], "birefringence": 0.041, "reflectance_below_the_gap": 0.077, "electronic_polarisability_Å3_per_formula_unit": 2.31, "static_permittivity_tensor": [[3.88, 0, 0], [0, 4.66, 0], [0, 0, 4.75]], "electronic_permittivity_tensor": [[3.06, 0, 0], [0, 3.2, 0], [0, 0, 3.12]], "born_charges_e": [{"site": "Be1", "mean": 1.19, "tensor": [[0.88, 0, 0], [0, 1.28, 0], [0, 0, 1.41]]}, {"site": "Be2", "mean": 1.2, "tensor": [[1.17, 0.25, 0], [-0.17, 1.24, 0], [0, 0, 1.19]]}, {"site": "H1", "mean": -0.63, "tensor": [[-0.82, 0.3, 0], [0.31, -0.68, 0], [0, 0, -0.38]]}, {"site": "H2", "mean": -0.58, "tensor": [[-0.39, -0.1, 0.08], [-0.06, -0.6, 0.27], [0.09, 0.28, -0.76]]}], "infrared_active_frequencies_cm-1": [344, 345, 429, 468, 514, 627, 663, 741, 772, 1087, 1255, 1288, 1330, 1334, 1904, 1952, 1974, 1987, 2061], "permittivity_that_each_adds": [0.01, 0.0, 0.01, 0.04, 0.01, 0.12, 0.0, 0.24, 0.28, 0.0, 0.0, 0.02, 0.05, 0.13, 0.17, 0.14, 0.09, 0.0, 0.0], "other_optical_frequencies_cm-1": [110, 198, 232, 235, 253, 363, 429, 463, 479, 505, 519, 534, 610, 639, 752, 777, 851, 857, 1097, 1272, 1279, 1308, 1314, 1336, 1336, 1926, 1943, 1964, 1990, 1999, 2030, 2033], "highest_polar_longitudinal_frequency_cm-1": 2085}, "measured": ["Measured on BeH2 (phase not stated): refractive index 1.648 (at 589 nm)."], "ground_state": {"method": "r²SCAN", "program": "our DFT code", "energy_above_hull_meV_per_atom": 0, "magnetic_order": "none"}, "notes_on_the_results": {"notes": ["Of the 1.30 that the ions add to the mean permittivity, 0.28 comes from the vibration at 772 cm⁻¹ (kinetic energy 90% H and 10% Be), 0.24 from that at 741 cm⁻¹ (83% H and 17% Be) and 0.17 from that at 1904 cm⁻¹ (93% H). The lowest vibration that adds 0.1 or more is at 627 cm⁻¹ (53% Be and 47% H), and adds 0.12. The polar vibrations' mean frequency, weighted by what each adds and taken over inverse squares, is 930 cm⁻¹. That leaves out those under 627 cm⁻¹, which together add only 0.06.", "The lowest optical vibration's kinetic energy is 64% Be and 36% H, and the highest one's 95% H.", "The structure's symmetry forbids piezoelectricity.", "The remaining notes are on the crystal's structure and ground state.", "Only estimates put some other structures of this formula higher, so one may still be lower. They rest partly on a stored DFT result in ABINIT's r²SCAN, shifted by a fit to the scale of our DFT code's r²SCAN, and partly on a structure that a learned potential relaxed, and DFT didn't."]}, "run_times": {"this_property": ["Our DFT code, r²SCAN DFPT Γ-point phonons, permittivity and Born charges with their ground state (18 atoms, 81 k-points, further k-points of its own for the field's response): 14 s on 16 vCPUs (Intel Xeon)."]}}